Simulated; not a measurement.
{"material": "amorphous Si₃₅H₃₃C₃₂ at 1.834 g/cm³", "family": "covalent amorphous films", "design": {"base": "C", "second": "H", "second_percent": 33, "third": "Si", "third_percent": 35, "fourth": null, "fourth_percent": 0, "packing": 80}, "nominal_atomic_percent": {"C": 32.0, "H": 33.0, "Si": 35.0}, "method": "One cell of this glass, which learned potentials quenched from the melt and DFT then relaxed. One cell's values scatter about the glass's. Springs hindered gas molecules from forming while it was hot, and where there is Si they also hinder any O from bonding to C or H. The density is an input. So fast a quench leaves far more dangling bonds than a real film has, and the composition may really crystallise or unmix. VASP then calculated the cells in r²SCAN+rVV10 at one k-point, without spin. A cell counts as relaxed if no force is over 0.15 eV/Å. A learned potential proposes how the ions follow a strain or a field, and directions in which it slides are pinned. That can leave one cell's modulus a fifth too high. The moduli are Voigt's averages, an upper bound. Neighbours are counted within 0.4 Å of the sum of their covalent radii but not across four-membered rings, and their means are over the atoms other than hydrogen. The mean bond length averages each kind of bond's median, and leaves out bonds to hydrogen. The formation energy is from the elements' crystals and molecules, whose runs had their own cutoff and k-meshes, with no correction. The electrons' responses are plain r²SCAN's. The spectrum is of independent electrons on a finer mesh, with the empty bands raised by HSE06's shift. The index is at 633 nm, from ε∞ in a finite field, with that spectrum's dispersion. A defect's absorption can pull a cell's index below √ε∞.", "check_against_measurements": {"summary": "Against measurements on deposited films, at their measured densities, this method's mean error, and its root-mean-square error in a change, were: Young's modulus 15% high and 31% (9 cases, and 4 with no value); index 31% high and 76% (10 cases, and 7 with no value); dielectric constant κ 4% low and 23% (13 cases, and 1 with no value). Over amorphous materials of all sorts, they were 1% high and 2% for 50 bond lengths, and 1% high and 13% for 53 coordination numbers. The index did no better than predicting no change. No formation energy or thermal conductivity was compared.", "properties": {"Young's modulus": {"bar": "missed, with an error in a change of 31%, against a bar of 22% and 143% for predicting no change", "least_change_taken_as_resolved": "37%"}, "dielectric constant κ": {"bar": "missed, with an error in a change of 23%, against a bar of 15% and 40% for predicting no change", "least_change_taken_as_resolved": "27%"}, "mean bond length": {"bar": "missed, with an error in a change of 2.7% among films, against a bar of 2% and 22% for predicting no change", "least_change_taken_as_resolved": "4%"}, "mean coordination number": {"bar": "missed, with an error in a change of 13% (15% among films), against a bar of 10% and 69% for predicting no change", "least_change_taken_as_resolved": "17%"}}, "failed": {"refractive index": "an error in a change of 76%, against a bar of 3.5% and 18% for predicting no change"}}, "atoms_in_the_cell": {"C": 42, "H": 44, "Si": 46}, "density_g_per_cm3": 1.834, "youngs_modulus_gpa": 78.915, "mean_coordination": 3.932, "mean_bond_length_angstrom": 1.888, "formation_energy_ev_per_atom": 0.054, "pressure_gpa": -1.621, "bulk_modulus_gpa": 41.77, "shear_modulus_gpa": 33.294, "failures": [], "structure_from_the_learned_potential": {"cubic_cell_side_angstrom": 11.856, "positions_angstrom": {"C": [[4.196, 3.895, 10.451], [7.035, 0.197, 8.309], [6.581, 5.882, 3.353], [8.604, 7.034, 10.757], [9.571, 9.952, 8.45], [6.859, 5.519, 6.584], [9.578, 6.583, 7.942], [4.855, 6.783, 11.697], [8.52, 2.239, 6.823], [6.768, 2.115, 10.893], [4.529, 0.648, 9.926], [10.984, 3.425, 5.357], [4.173, 0.978, 3.918], [11.125, 3.611, 8.271], [3.032, 5.911, 4.741], [9.097, 1.774, 4.056], [8.288, 4.124, 9.196], [6.089, 7.377, 0.629], [7.561, 9.752, 1.271], [5.574, 2.921, 7.953], [4.239, 1.706, 0.817], [4.429, 10.912, 1.33], [10.849, 8.852, 6.048], [8.578, 11.399, 10.883], [8.548, 10.898, 5.772], [8.551, 8.499, 3.861], [6.457, 1.141, 5.386], [6.463, 2.858, 2.534], [4.182, 4.677, 1.847], [6.018, 10.379, 3.863], [7.171, 0.51, 1.671], [8.003, 8.437, 10.424], [6.868, 4.773, 0.158], [4.896, 3.776, 4.964], [1.579, 9.76, 1.855], [0.399, 5.894, 6.518], [3.847, 7.739, 2.427], [3.863, 5.483, 7.55], [6.333, 5.905, 9.166], [9.559, 6.154, 4.883], [8.903, 6.811, 1.731], [2.232, 3.587, 7.144]], "H": [[10.727, 10.743, 4.118], [0.935, 8.898, 1.68], [10.457, 9.409, 10.993], [4.016, 6.238, 5.118], [1.222, 10.563, 1.21], [9.922, 6.514, 1.472], [5.69, 9.719, 11.044], [11.199, 2.789, 2.603], [5.33, 7.893, 7.316], [0.079, 8.723, 5.983], [5.302, 9.544, 3.891], [2.196, 6.261, 0.646], [9.165, 1.688, 9.32], [9.717, 11.512, 1.551], [10.193, 9.227, 1.713], [7.083, 9.496, 7.656], [5.08, 9.995, 8.73], [3.299, 1.316, 4.487], [9.669, 7.11, 10.992], [6.651, 8.907, 5.758], [11.827, 6.014, 9.294], [0.008, 1.074, 4.134], [2.1, 3.416, 0.46], [11.562, 3.446, 9.266], [11.137, 11.613, 6.298], [0.1, 5.461, 3.78], [4.453, 7.519, 10.997], [3.23, 8.888, 0.001], [2.172, 0.558, 2.18], [1.433, 10.085, 2.887], [1.29, 7.306, 3.134], [0.354, 1.47, 6.889], [2.461, 3.443, 3.652], [8.084, 7.862, 6.336], [9.226, 3.332, 11.538], [11.622, 8.275, 8.577], [11.197, 7.911, 3.554], [2.444, 11.743, 11.515], [1.882, 5.197, 9.606], [4.55, 11.067, 6.094], [2.541, 8.608, 4.724], [8.989, 2.445, 1.503], [10.392, 10.672, 8.318], [7.44, 8.401, 9.482]], "Si": [[2.986, 4.512, 8.909], [6.742, 1.696, 7.154], [2.178, 5.432, 6.448], [5.234, 11.681, 4.917], [9.396, 2.916, 8.327], [8.336, 6.016, 9.263], [5.5, 5.322, 10.734], [8.29, 0.838, 5.405], [5.55, 2.263, 4.134], [6.763, 8.947, 11.709], [8.854, 8.709, 2.067], [9.239, 9.842, 10.251], [6.113, 1.788, 0.875], [3.572, 4.424, 3.726], [3.584, 3.416, 0.426], [6.104, 4.532, 1.93], [8.98, 3.258, 5.3], [6.763, 4.383, 8.143], [8.345, 6.595, 3.472], [7.881, 3.584, 10.977], [6.217, 10.825, 2.075], [10.932, 2.21, 3.946], [3.594, 6.329, 1.141], [2.586, 7.436, 3.807], [5.452, 6.449, 7.632], [8.519, 6.455, 6.43], [3.89, 0.209, 11.586], [7.716, 6.39, 0.394], [11.237, 5.562, 8.014], [5.419, 11.414, 8.943], [3.651, 0.585, 2.21], [4.15, 3.7, 6.777], [7.478, 9.651, 4.796], [6.551, 4.757, 4.933], [10.172, 7.92, 4.619], [11.267, 5.255, 5.084], [7.731, 0.756, 10.009], [5.641, 7.279, 2.452], [5.186, 2.393, 9.791], [3.351, 9.354, 1.405], [8.062, 10.592, 7.571], [10.383, 10.581, 5.555], [8.074, 1.911, 2.53], [0.352, 2.955, 6.884], [8.44, 11.352, 0.802], [10.367, 8.356, 7.794]]}}, "structure_relaxed_by_dft": {"cubic_cell_side_angstrom": 11.856, "positions_angstrom": {"C": [[4.191, 3.907, 10.441], [6.991, 0.187, 8.3], [6.596, 5.895, 3.358], [8.616, 7.029, 10.765], [9.544, 9.964, 8.453], [6.876, 5.543, 6.594], [9.596, 6.591, 7.949], [4.853, 6.772, 11.689], [8.531, 2.23, 6.836], [6.731, 2.095, 10.91], [4.479, 0.658, 9.908], [10.98, 3.433, 5.338], [4.167, 0.971, 3.929], [11.145, 3.661, 8.239], [3.063, 5.92, 4.744], [9.104, 1.771, 4.044], [8.312, 4.083, 9.196], [6.09, 7.356, 0.644], [7.541, 9.727, 1.272], [5.578, 2.931, 7.95], [4.213, 1.708, 0.816], [4.409, 10.914, 1.32], [10.842, 8.874, 6.051], [8.532, 11.382, 10.897], [8.527, 10.882, 5.765], [8.554, 8.497, 3.839], [6.462, 1.134, 5.389], [6.454, 2.852, 2.535], [4.196, 4.691, 1.847], [5.999, 10.361, 3.861], [7.145, 0.497, 1.683], [7.977, 8.418, 10.413], [6.885, 4.745, 0.149], [4.918, 3.776, 4.963], [1.552, 9.743, 1.866], [0.421, 5.92, 6.481], [3.835, 7.754, 2.435], [3.874, 5.496, 7.537], [6.366, 5.899, 9.169], [9.576, 6.16, 4.888], [8.922, 6.784, 1.734], [2.237, 3.627, 7.133]], "H": [[10.69, 10.75, 4.095], [0.92, 8.872, 1.673], [10.434, 9.426, 11.005], [4.055, 6.219, 5.127], [1.198, 10.555, 1.225], [9.935, 6.478, 1.454], [5.633, 9.693, 11.087], [11.175, 2.837, 2.578], [5.331, 7.904, 7.32], [0.07, 8.722, 5.972], [5.263, 9.537, 3.9], [2.16, 6.291, 0.703], [9.514, 1.671, 9.296], [9.692, 11.51, 1.561], [10.186, 9.238, 1.649], [7.05, 9.485, 7.655], [5.052, 9.973, 8.746], [3.291, 1.329, 4.485], [9.686, 7.127, 10.994], [6.643, 8.866, 5.751], [0.005, 6.046, 9.268], [0.044, 1.097, 4.069], [2.095, 3.46, 0.46], [11.583, 3.483, 9.235], [11.104, 11.662, 6.271], [0.112, 5.456, 3.735], [4.462, 7.516, 10.988], [3.213, 8.875, 11.851], [2.151, 0.556, 2.18], [1.394, 10.05, 2.904], [1.272, 7.439, 3.296], [0.389, 1.482, 6.892], [2.481, 3.444, 3.65], [8.107, 7.894, 6.329], [9.24, 3.266, 11.541], [11.625, 8.319, 8.591], [11.195, 7.937, 3.541], [2.402, 11.72, 11.517], [1.877, 5.212, 9.605], [4.562, 11.055, 6.126], [2.719, 8.655, 4.793], [8.963, 2.429, 1.477], [10.364, 10.693, 8.325], [7.438, 8.381, 9.453]], "Si": [[2.989, 4.532, 8.904], [6.75, 1.705, 7.157], [2.203, 5.447, 6.441], [5.233, 11.67, 4.931], [9.463, 2.859, 8.361], [8.37, 5.991, 9.27], [5.523, 5.312, 10.734], [8.303, 0.834, 5.414], [5.551, 2.249, 4.149], [6.736, 8.919, 11.711], [8.865, 8.688, 2.037], [9.21, 9.829, 10.25], [6.083, 1.778, 0.893], [3.594, 4.435, 3.729], [3.582, 3.43, 0.415], [6.117, 4.529, 1.918], [8.98, 3.252, 5.311], [6.795, 4.375, 8.145], [8.371, 6.601, 3.482], [7.899, 3.536, 10.968], [6.188, 10.809, 2.072], [10.937, 2.219, 3.913], [3.579, 6.337, 1.139], [2.623, 7.484, 3.872], [5.479, 6.458, 7.641], [8.533, 6.481, 6.436], [3.849, 0.207, 11.58], [7.729, 6.371, 0.395], [11.262, 5.574, 7.992], [5.352, 11.41, 8.903], [3.632, 0.589, 2.22], [4.163, 3.71, 6.778], [7.462, 9.627, 4.784], [6.582, 4.755, 4.947], [10.178, 7.934, 4.621], [11.294, 5.261, 5.055], [7.527, 0.637, 10.071], [5.606, 7.218, 2.446], [5.167, 2.407, 9.785], [3.325, 9.356, 1.398], [8.034, 10.588, 7.564], [10.37, 10.595, 5.543], [8.066, 1.893, 2.528], [0.354, 2.972, 6.861], [8.408, 11.333, 0.819], [10.366, 8.376, 7.801]]}}, "run_times": ["melt and quenches on learned NEPs in LAMMPS, and an anneal on PET-MAD-S 1.6, 6 runs (128 to 132 atoms): 3,560 to 8,115 s each on 4 vCPUs (AMD EPYC, Intel Xeon).", "r²SCAN+rVV10 relaxation in VASP, 4 runs (128 to 132 atoms): 729 to 1,104 s each on 16 vCPUs (AMD EPYC, Intel Xeon).", "r²SCAN response to a field in VASP, 2 runs (128 atoms): 916 to 2,110 s each on 16 vCPUs (AMD EPYC, Intel Xeon).", "r²SCAN response to a field in VASP (again, by damped steps, as the Born charges had missed their sum rule) (128 atoms): 3,172 s on 16 vCPUs (Intel Xeon).", "r²SCAN+rVV10 force constants in VASP, 2 runs (128 atoms): 1,067 to 1,075 s each on 16 vCPUs (AMD EPYC).", "r²SCAN+rVV10 elastic constants in VASP, 4 runs (128 to 132 atoms): 1,344 to 2,484 s each on 16 vCPUs (AMD EPYC, Intel Xeon).", "HSE06 levels in VASP, 2 runs (128 atoms): 118 to 135 s each on 16 vCPUs (AMD EPYC, Intel Xeon).", "r²SCAN optical spectrum in VASP, 2 runs (128 atoms): 437 to 858 s each on 16 vCPUs (AMD EPYC, Intel Xeon)."]}